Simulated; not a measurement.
{"title": "H₂O forming from OH and a neighbouring OH, on bare monoclinic ZrO₂(001) (after 2 HBr)", "sort": "an anion's removal by a neighbour's proton", "process": "chemical etching, by neutral molecules or atoms in a vacuum, with no ions, light or solvent", "equation": "*OH + *OH → *O + H₂O(g)", "notation": "A star marks an atom that is bound to the rest of the solid, a dot a dangling bond, and (g) one molecule or atom in the gas.", "surface": "bare monoclinic ZrO₂(001). The surface had already been through *Zr + *O + HBr(g) → *Zr–Br + *O–H. Then came *Zr + *O + HBr(g) → *Zr–Br + *O–H. Each earlier step gave the lowest such product that a search found, whatever its barrier. Their halogens were then tried in other places nearby, which gave no form over 0.1 eV lower. The search for paths began from the prepared form, but the energies count from one that was found later, and that r²SCAN+rVV10 puts 0.08 eV lower (with Zr81–O90 formed, and Zr82–O90 parted).", "series": [{"series": "An anion takes a neighbour's proton and leaves (the earlier steps: 2 × HBr)", "what_changes": "the surface and its site", "here": "bare monoclinic ZrO₂(001); OH"}], "method": {"slab": "The slab was cut from the bulk crystal, with 4 trilayers, of which the lowest is held. Its back is bare and relaxed. For this record DFT relaxed all but the 24 held atoms of the slab's 100 (Zr₃₂H₂O₆₄Br₂), in a periodic cell of 10.26 by 10.46 Å at 90° (1.07 nm²) that is 25 Å high.", "dft": "Plane-wave PAW DFT in our DFT code, with a cutoff of 540 eV (around which the plane waves fade out), the Γ point alone, Gaussian smearing of 0.01 eV and a dipole correction. Each gas is one molecule in a box, at the same cutoff. Structures were converged on r²SCAN+rVV10's own forces, to 0.03 eV/Å unless a doubt says otherwise, by our optimiser, in which a learned potential only chooses the next point. Each energy is then a single point with a search for lower electronic states, magnetic ones included. The values in HSE06-D3(BJ), rev-vdW-DF2, RPBE and ωB97M-V are such single points on r²SCAN+rVV10's structures, and not those methods' own minima or saddles. RPBE has no dispersion term, so can put a state that dispersion binds, as it does a large adsorbed molecule, far too high. VASP 6.6.1 repeated r²SCAN+rVV10's single points, with its own PAW datasets and a cutoff of 600 eV.", "search": "Paths were searched with the potential PET-MAD (PET-MAD-S 1.6, learned from r²SCAN without spin), with D3(BJ) added. From 2 choices of reacting atoms it relaxed 97 poses with the bonds half made, tried to climb from 3 of them to saddles, and drove the bonds from 10 other starts, and found 11 paths, repeats included. 4 of the lowest paths were then tried in DFT. The record gives the lowest, preferring those without side reactions. Each saddle has a negative curvature in DFT, and was followed down on both sides. A lower path, or another reaction altogether, may exist. Beside those counts, a second search from 24 new starts, with another learned potential, offered DFT two further paths. The path that is given came from it. DFT also relaxed another form of the surface before the step, which was built from another halogen's case.", "zero_point_terms": "They are harmonic, from the vibrations of 12 atoms at and around the reacting bonds, with all the others held.", "warnings": "The optimiser's points go through the program's interface for dynamics, which can warn of a trajectory's energy whenever the search jumps to an unrelated structure. A real change of electronic state at a given structure shows against its single point, and is then listed as a doubt."}, "known_errors": ["This sort of step hasn't been checked against measurements. Where 17 saddles from the same search were set against experiments, mostly for small molecules on silicon and metals, r²SCAN+rVV10's energy from the gas was off by 0.38 eV on average (70% of their mean size), and too low in 16.", "In a random 44 steps with a whole barrier, a harder search from another seed moved that by a mean 0.04 eV (3%), and lowered no highest saddle by over 0.05 eV, but in two it found only a barrier 0.3 or 0.5 eV (5 or 48%) higher. Of eight with a partial or stray path, it lowered one by 1.05 eV (75% of those barriers' mean). Of 11 with no barrier, it gave a saddle in one. ", "Energies are electronic ones, extrapolated to no smearing, with no zero-point, thermal or entropy terms and no spin–orbit coupling. They hold for this slab and coverage, and the slab's size wasn't varied for this case.", "A surface that earlier steps prepared may not be in its lowest form. "], "reacting_bonds": {"mechanism_searched": "A proton moves from OH to OH, which leaves as H₂O.", "site_and_mechanism": "directly", "bonds_to_form": ["O90–H98"], "bonds_to_break": ["O93–H98"], "bonds_free_to_break_or_stay": ["O90–Zr82", "O90–Zr87"]}, "outcome": "One saddle was found on the path. The step's largest rise is from the surface before the step to the products apart. The path's end is barely a minimum, and would hardly last.", "values": [{"quantity": "barrier", "definition": "The energy of the saddle less that of the surface before the step.", "eV": {"r²SCAN+rVV10": 0.24, "HSE06-D3(BJ)": 0.16, "rev-vdW-DF2": 0.19, "RPBE": 0.14, "ωB97M-V": 0.37, "r²SCAN+rVV10 in VASP": 0.25}, "agreement": "The slab's 4 methods with dispersion span 0.21 eV, or 88% of r²SCAN+rVV10's value.", "zero_point_term_to_add_eV": {"r²SCAN+rVV10": -0.09}}, {"quantity": "reverse barrier", "definition": "The energy of the saddle less that of the path's end.", "eV": {"r²SCAN+rVV10": 0.0, "HSE06-D3(BJ)": 0.01, "rev-vdW-DF2": 0.01, "RPBE": 0.02, "ωB97M-V": 0.02, "r²SCAN+rVV10 in VASP": 0.0}, "agreement": "The slab's 4 methods with dispersion span 0.02 eV.", "zero_point_term_to_add_eV": {"r²SCAN+rVV10": -0.05}}, {"quantity": "largest rise"}, {"quantity": "reaction energy"}, {"quantity": "reaction energy to the lowest product found"}, {"quantity": "reaction energy before anything leaves"}, {"quantity": "desorption energy of what leaves", "definition": "The energy of the products apart less that of the path's end. It includes the surface's relaxation afterwards, and no barrier to it was searched for.", "eV": {"r²SCAN+rVV10": 1.29, "HSE06-D3(BJ)": 1.2, "rev-vdW-DF2": 1.12, "RPBE": 0.49, "ωB97M-V": 1.22, "r²SCAN+rVV10 in VASP": 1.29}, "agreement": "The slab's 4 methods with dispersion agree on the sign, and span 0.17 eV, or 13% of r²SCAN+rVV10's value. RPBE, without dispersion, has the same sign as r²SCAN+rVV10.", "zero_point_term_to_add_eV": {"r²SCAN+rVV10": -0.06}}, {"quantity": "reaction energy, from a lower form of the surface"}], "rate_constants": {"about": "log₁₀ of rates in s⁻¹ over one saddle at one site, by harmonic transition-state theory. Each takes its method's energies, and r²SCAN+rVV10's quantum vibrations of the atoms that the zero-point terms cover, with those under 50 cm⁻¹ raised to that. The spread is that of the methods with dispersion. It isn't the whole error, since tunnelling, other paths, anharmonic motion and the other atoms' entropy are left out. None is given where a barrier is too low for the theory, or from a molecule that the method binds by under 3kT. They haven't been checked against measurements, and aren't rates of growth or etching.", "tables": [{"of": "From the surface before the step over the saddle. The products lie above this saddle, so the whole step can be far slower.", "rates": [{"celsius": 25, "log10_per_second": {"r²SCAN+rVV10": 10.0, "HSE06-D3(BJ)": 11.4, "rev-vdW-DF2": 10.9, "RPBE": 11.8, "ωB97M-V": 7.9}, "spread_in_decades": 3.5}, {"celsius": 250, "log10_per_second": {"r²SCAN+rVV10": 11.2, "HSE06-D3(BJ)": 11.9, "rev-vdW-DF2": 11.7, "RPBE": null, "ωB97M-V": 9.9}, "spread_in_decades": 2.0}, {"celsius": 600, "log10_per_second": {"r²SCAN+rVV10": 11.8, "HSE06-D3(BJ)": 12.2, "rev-vdW-DF2": 12.1, "RPBE": null, "ωB97M-V": 11.0}, "spread_in_decades": 1.2}]}]}, "states": {"about": "All of these are r²SCAN+rVV10's, unless a key names another method. An atom's number is its place in the cell, and a bonded neighbour is any atom within about 1.3 times the sum of the covalent radii, which at a saddle can be a mere contact. Energies count from the surface before the step, with any arriving gas far away. An imaginary wavenumber is from DFT's curvature along a direction that the optimiser's model gave, so its size is a lower limit. Stiff vibrations are the harmonic ones above 1300 cm⁻¹, of the atoms around the reacting bonds alone. A slab's gap and edges are those of the whole thin slab at its k-points, surface states and underside included, so they aren't the material's own. Where a molecule has no bound empty level, its LUMO is a state of its box. The dipole is the whole cell's, and is positive where its positive end is on top.", "in_order": [{"state": "the surface before the step", "is": "a minimum", "energy_eV": 0.0, "lengths_Å": {"O90–H98": 1.9, "O93–H98": 0.98, "O90–Zr82": 4.43, "O90–Zr87": 2.19}, "stiff_vibrations_per_cm": [3455, 3805], "bonded_neighbours_Å": {"Zr82": "O94 1.98, O80 2.02, O93 2.13, O74 2.15, O70 2.18, O66 2.30", "Zr87": "O95 1.92, O79 2.03, O90 2.19, O76 2.19, O71 2.28, Br99 2.64", "O90": "H100 0.96, Zr87 2.19, Zr81 2.32", "O93": "H98 0.98, Zr82 2.13, Zr85 2.20", "H98": "O93 0.98"}, "bader_charges_e": {"Zr82": 2.67, "Zr87": 2.57, "O90": -1.28, "O93": -1.33, "H98": 0.64}, "gap_eV": {"r²SCAN+rVV10": 3.81, "HSE06-D3(BJ)": 4.73}, "band_edges_from_the_vacuum_eV": {"r²SCAN+rVV10": {"highest_filled": -7.36, "lowest_empty": -3.55}, "HSE06-D3(BJ)": {"highest_filled": -7.93, "lowest_empty": -3.2}}, "dipole_e_Å": -0.11, "angles_deg": {"Zr87–O90–Zr81": 102}}, {"state": "the path's start", "is": "a minimum", "energy_eV": 0.0, "lengths_Å": {"O90–H98": 1.91, "O93–H98": 0.98, "O90–Zr82": 4.43, "O90–Zr87": 2.19}}, {"state": "the saddle", "is": "a saddle", "energy_eV": 0.24, "lengths_Å": {"O90–H98": 1.14, "O93–H98": 1.27, "O90–Zr82": 3.85, "O90–Zr87": 2.18}, "angles_deg": {"O93–H98–O90": 176, "Zr82–O90–H98": 29, "Zr87–O90–H98": 122}, "imaginary_wavenumber_per_cm": 211, "stiff_vibrations_per_cm": [1567, 3791], "bonded_neighbours_Å": {"Zr82": "O94 2.00, O93 2.04, O80 2.05, O74 2.18, O70 2.19, O66 2.29", "Zr87": "O95 1.92, O79 2.05, O76 2.13, O90 2.18, O71 2.26, Br99 2.72", "O90": "H100 0.96, H98 1.14, Zr87 2.18", "O93": "Zr82 2.04, Zr85 2.10", "H98": "O90 1.14"}, "bader_charges_e": {"Zr82": 2.65, "Zr87": 2.59, "O90": -1.27, "O93": -1.31, "H98": 0.65}, "gap_eV": {"r²SCAN+rVV10": 3.68, "HSE06-D3(BJ)": 4.59}, "dipole_e_Å": -0.13, "other_bonds_since_the_reactants": "Zr81–O90 parted"}, {"state": "the path's end", "is": "a minimum", "energy_eV": 0.24, "lengths_Å": {"O90–H98": 1.08, "O93–H98": 1.38, "O90–Zr82": 3.88, "O90–Zr87": 2.21}, "stiff_vibrations_per_cm": [1619, 1800, 3785], "bonded_neighbours_Å": {"Zr82": "O94 2.00, O93 2.03, O80 2.05, O74 2.18, O70 2.20, O66 2.28", "Zr87": "O95 1.91, O79 2.04, O76 2.13, O90 2.21, O71 2.25, Br99 2.72", "O90": "H100 0.96, H98 1.08, Zr87 2.21", "O93": "Zr82 2.03, Zr85 2.09", "H98": "O90 1.08"}, "bader_charges_e": {"Zr82": 2.64, "Zr87": 2.59, "O90": -1.27, "O93": -1.3, "H98": 0.66}, "gap_eV": {"r²SCAN+rVV10": 3.72, "HSE06-D3(BJ)": 4.63}, "dipole_e_Å": -0.11, "other_bonds_since_the_reactants": "Zr81–O90 parted"}, {"state": "the surface after the step", "is": "a minimum", "bonded_neighbours_Å": {"Zr82": "O93 1.97, O94 2.01, O80 2.12, O74 2.20, O70 2.27, O66 2.29", "Zr87": "O95 1.91, O79 1.98, O76 2.10, O71 2.20, Br99 2.58", "O93": "Zr82 1.97, Zr85 1.97"}, "bader_charges_e": {"Zr82": 2.64, "Zr87": 2.53, "O93": -1.22}, "gap_eV": {"r²SCAN+rVV10": 3.89, "HSE06-D3(BJ)": 4.79}, "band_edges_from_the_vacuum_eV": {"r²SCAN+rVV10": {"highest_filled": -7.81, "lowest_empty": -3.92}, "HSE06-D3(BJ)": {"highest_filled": -8.36, "lowest_empty": -3.58}}, "dipole_e_Å": -0.33, "other_bonds_since_the_reactants": "Zr84–Br99 parted"}, {"state": "the leaving gas", "is": "a molecule of H₂O", "lengths_Å": {"O90–H98": 0.96}, "stiff_vibrations_per_cm": [1642, 3810, 3913], "bonded_neighbours_Å": {"O90": "H100 0.96, H98 0.96", "H98": "O90 0.96"}, "bader_charges_e": {"O90": -1.13, "H98": 0.57}, "homo_lumo_gap_eV": {"r²SCAN+rVV10": 7.22, "HSE06-D3(BJ)": 7.97}}]}, "structures": {"about": "Positions in Å of the reacting groups and the atoms that hold them, with the vacuum along +z. The minima and saddles are r²SCAN+rVV10's. The slab is periodic in its plane, so two bonded atoms may be printed a cell apart.", "the path's start": "O66 0.94 8.95 13.17; O70 2.97 6.47 13.33; O71 -2.31 11.82 13.37; O74 3.49 9.00 13.78; O76 -1.85 9.28 13.95; O79 0.12 11.94 14.06; O80 0.28 6.87 14.45; Zr81 1.40 13.24 14.93; Zr82 2.05 7.77 14.80; Zr85 4.17 10.42 15.11; Zr87 -1.24 10.97 15.20; O90 0.50 11.63 16.34; O93 2.35 9.53 15.97; O94 3.01 6.47 15.94; O95 -2.43 12.23 16.02; H98 1.68 10.14 16.35; Br99 -1.36 9.08 17.05; H100 0.45 11.76 17.29", "the saddle": "O66 0.91 8.96 13.15; O70 2.96 6.50 13.31; O71 -2.34 11.78 13.41; O74 3.44 9.07 13.68; O76 -1.88 9.26 14.00; O79 0.06 12.05 14.30; O80 0.22 6.94 14.50; Zr81 1.45 13.39 14.81; Zr82 2.04 7.83 14.79; Zr85 4.02 10.44 15.11; Zr87 -1.35 10.90 15.24; O90 0.38 10.82 16.56; O93 2.30 9.52 15.91; O94 2.97 6.48 15.94; O95 -2.46 12.25 16.04; H98 1.31 10.22 16.29; Br99 -2.10 9.16 17.19; H100 0.17 10.59 17.47", "the path's end": "O66 0.91 8.97 13.15; O70 2.96 6.51 13.31; O71 -2.34 11.78 13.41; O74 3.44 9.07 13.67; O76 -1.89 9.26 13.99; O79 0.06 12.04 14.31; O80 0.21 6.95 14.50; Zr81 1.45 13.40 14.80; Zr82 2.03 7.85 14.79; Zr85 4.01 10.44 15.11; Zr87 -1.36 10.91 15.23; O90 0.37 10.86 16.60; O93 2.31 9.52 15.90; O94 2.96 6.49 15.94; O95 -2.47 12.25 16.04; H98 1.24 10.28 16.34; Br99 -2.09 9.16 17.19; H100 0.15 10.60 17.50"}, "run_times": ["search for the lowest product with the learned potential PET-MAD and D3(BJ), 2 runs (98 to 100 atoms): 406 to 514 s each on 16 vCPUs (AMD EPYC).", "r²SCAN+rVV10 relaxation in our DFT code, with the learned potential PET-MAD choosing the steps, 13 runs (96 to 100 atoms): 42 to 241 s each on 16 vCPUs (AMD EPYC, AMD EPYC 9755, Intel Xeon, Intel Xeon 6975P-C).", "r²SCAN+rVV10 single point in our DFT code, with a search for lower electronic states, 18 runs (96 to 100 atoms): 54 to 390 s each on 16 vCPUs (AMD EPYC, AMD EPYC 9755, Intel Xeon, Intel Xeon 6975P-C).", "r²SCAN+rVV10 relaxation of a molecule in our DFT code, with the learned potential PET-MAD choosing the steps, 2 runs (2 to 3 atoms): 13 to 15 s each on 8 vCPUs (AMD EPYC).", "r²SCAN+rVV10 single point of a molecule in our DFT code, with a search for lower electronic states, 2 runs (2 to 3 atoms): 16 to 20 s each on 8 vCPUs (AMD EPYC).", "relaxations with the learned potential PET-MAD and D3(BJ), 2 runs (100 atoms): 231 to 698 s each on 8 vCPUs (AMD EPYC).", "search for the step's paths with the learned potential PET-MAD and D3(BJ) (100 atoms): 2,470 s on 16 vCPUs (AMD EPYC).", "starts for a second search with the learned potential PET-MAD and D3(BJ) (100 atoms): 290 s on 8 vCPUs (AMD EPYC).", "searches for saddles and their ends with a learned potential, and not DFT (100 atoms): 20 s on one shared H100.", "single points on a second search's paths with the learned potential PET-MAD and D3(BJ) (100 atoms): 101 s on 4 vCPUs (AMD EPYC).", "r²SCAN+rVV10 search for saddles and their ends in our DFT code, with the learned potential PET-MAD choosing the steps (100 atoms): 552 s on 16 vCPUs (AMD EPYC).", "rev-vdW-DF2 single point in our DFT code, with a search for lower electronic states, 3 runs (97 to 100 atoms): 41 to 80 s each on 16 vCPUs (AMD EPYC 9755, Intel Xeon 6975P-C).", "RPBE single point in our DFT code, with a search for lower electronic states, 3 runs (97 to 100 atoms): 39 to 60 s each on 16 vCPUs (AMD EPYC 9755, Intel Xeon 6975P-C).", "HSE06-D3(BJ) single point in our DFT code, with a search for lower electronic states, 3 runs (97 to 100 atoms): 15 to 21 s each on one H100.", "ωB97M-V single point in our DFT code, with a search for lower electronic states, 3 runs (97 to 100 atoms): 30 to 49 s each on one H100.", "rev-vdW-DF2 single point of a molecule in our DFT code, with a search for lower electronic states (3 atoms): 38 s on 8 vCPUs (Intel Xeon).", "RPBE single point of a molecule in our DFT code, with a search for lower electronic states (3 atoms): 10 s on 8 vCPUs (Intel Xeon).", "HSE06-D3(BJ) single point of a molecule in our DFT code, with a search for lower electronic states (3 atoms): 39 s on 8 vCPUs (Intel Xeon).", "ωB97M-V single point of a molecule in our DFT code, with a search for lower electronic states (3 atoms): 64 s on 8 vCPUs (Intel Xeon).", "rev-vdW-DF2 single points on 3 structures in our DFT code, with a search for lower electronic states (100 atoms): 189 s on 16 vCPUs (AMD EPYC 9755).", "RPBE single points on 3 structures in our DFT code, with a search for lower electronic states (100 atoms): 113 s on 16 vCPUs (AMD EPYC 9755).", "HSE06-D3(BJ) single points on 3 structures in our DFT code, with a search for lower electronic states (100 atoms): 48 s on one H100.", "ωB97M-V single points on 3 structures in our DFT code, with a search for lower electronic states (100 atoms): 104 s on one H100.", "r²SCAN+rVV10 force constants by finite differences in our DFT code, 4 runs (97 to 100 atoms): 251 to 3,386 s each on 16 vCPUs (AMD EPYC, AMD EPYC 9755, Intel Xeon).", "r²SCAN+rVV10 force constants by finite differences in our DFT code (3 atoms): 74 s on 8 vCPUs (Intel Xeon)."]}